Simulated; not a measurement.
{"formula": "ZnCm2Po2O6(SO4)2", "space_group": "P-1", "property": "magnetic ground state among collinear orders", "method": {"name": "r²SCAN", "program": "dft", "known_error": "On compounds of Ce, Yb and the actinides in our tests, it told rightly whether a magnet has a net moment or is an antiferromagnet in 29 of 41, and gave moments to 30 of 43 that have no magnetic order."}, "notes": ["The moments are spins alone, and a site's is that within a sphere whose radius is about 0.4 of its atom's shortest bond.", "The values with spin–orbit coupling rest on a further run, with no atom moved and the spins started along c. All the others leave it out.", "Nearly all the compounds of Cm and Po from which the hull is built are copies of like elements' compounds, so a missing competing phase is likelier than usual.", "Without spin–orbit coupling, the gap in r²SCAN of a compound of Pb, Bi or Po can be far wider than the real one, as it is in PbTe and Bi₂Te₃.", "With spin–orbit coupling a gap in r²SCAN is usually too narrow, so it needn't be nearer the real one than the gap without."], "caution": "Some of these results are doubtful; see the notes after them.", "structure": {"cell": {"a": 5.358, "b": 8.001, "c": 8.206, "alpha": 61.67, "beta": 73.15, "gamma": 83.68}, "sites": [["Zn", "1a", 0, 0, 0], ["Cm", "2i", 0.0632, 0.2554, 0.518], ["Po", "2i", 0.512, 0.7345, 0.1349], ["S", "2i", 0.261, 0.7485, 0.7598], ["O", "2i", 0.1596, 0.581, 0.7643], ["O", "2i", 0.1404, 0.7593, 0.9407], ["O", "2i", 0.1905, 0.9163, 0.5956], ["O", "2i", 0.262, 0.9417, 0.1502], ["O", "2i", 0.2524, 0.56, 0.3819], ["O", "2i", 0.262, 0.1914, 0.7528], ["O", "2i", 0.4543, 0.2632, 0.2664]], "relaxed_in": "r²SCAN", "starting_structure": "a guess, made by putting other elements into another crystal's structure, with its cell estimated from like compounds, by learned potentials and a fit to DFT's volumes"}, "values": {"magnetic_order": "antiferromagnetic", "kind_of_order_is_decided_in_this_method": true, "net_moment_μB_per_formula_unit": 0.0, "site_moments_μB": {"Cm": [6.37, -6.37]}, "with_spin_orbit": {"sizes_of_spin_moments_μB": {"Cm": 6.19}}, "without_it_on_the_same_k_points": {"sizes_of_spin_moments_μB": {"Cm": 6.37}}, "list_of_orders": [{"order": "spins opposed in all of the Cm–Cm pairs at 3.78 Å, none at 4.37 Å, none at 5.36 Å and half at 6.82 Å", "energy_meV_per_magnetic_atom": -3.1}, {"order": "spins opposed in all of the Cm–Cm pairs at 3.78 Å, none at 4.37 Å, all at 5.36 Å and half at 6.82 Å", "energy_meV_per_magnetic_atom": -3.1}, {"order": "spins opposed in all of the Cm–Cm pairs at 3.78 Å, all at 4.37 Å, none at 5.36 Å and half at 6.82 Å", "energy_meV_per_magnetic_atom": -3.1}, {"order": "spins opposed in all of the Cm–Cm pairs at 3.78 Å, all at 4.37 Å, all at 5.36 Å and half at 6.82 Å", "energy_meV_per_magnetic_atom": -3.1}, {"order": "the ground state's order (spins opposed in all of the Cm–Cm pairs at 3.78 Å, all at 4.37 Å, none at 5.36 Å and all at 6.82 Å)", "energy_meV_per_magnetic_atom": -3.1}, {"order": "parallel spins", "energy_meV_per_magnetic_atom": 0}]}, "ground_state": {"method": "r²SCAN", "program": "dft", "energy_above_hull_meV_per_atom": 0}, "notes_on_the_results": {"notes": ["By their coarse meshes of k-points, the list's energies can be several meV off.", "Spins are opposed in all of the Cm–Cm pairs at 3.78 Å and in all at 4.37 Å. The spins form alternating (010) layers, 3.4 to 3.6 Å apart.", "This is the lowest state found from 16 collinear starts. The list's distances and energies, per Cm, are from rougher runs with fewer k-points, on the structure relaxed from parallel spins. With the full k-points, and relaxed only where that promised a gain, this state lies 3.1 meV per Cm below parallel spins. Relaxing this order promised next to no gain, so its structure is the one to which the parallel start relaxed. The list leaves out further states, from −3.1 up."]}}